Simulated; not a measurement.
{"material": "A free film of monoclinic (P2₁/c) HfO2 with (001) faces, 6 layers of cations thick, in a 2×1 cell, at its crystal's own lattice, bare, doped with 1 × (2 Nd for Hf and 1 O vacancy) in the cell", "series": ["A free film of HfO2, 6 layers of cations thick, with 4 in each, at its crystal's own lattice, doped with 1 × (2 Nd for Hf and 1 O vacancy) in the cell. What changes is the phase and its face.", "A free film of monoclinic (P2₁/c) HfO2 with (001) faces, 6 layers of cations thick, in a 2×1 cell, at its crystal's own lattice, bare, doped with 1 × (a dopant's neutral group) in the cell. What changes is the dopant.", "A free film of a compound in the phase monoclinic (P2₁/c) with (001) faces, 6 layers of cations thick, in a 2×1 cell, at its crystal's own lattice, bare, doped with 1 × (2 Nd for the host's cation and 1 O vacancy) in the cell. What changes is the compound."], "method": "Plane-wave PAW DFT in VASP 6.6.1, with static nuclei and a 600 eV cutoff, on a neutral periodic film of Hf22Nd2O47 with 14 Å of vacuum and a dipole correction. It was cut from the crystal's r²SCAN+rVV10 structure (indexed on a cell of 5.087, 5.183 and 5.249 Å at 90.0°, 99.3° and 90.0°), with a face of 10.174 × 5.183 Å at 90.0°. The 4f shell of Nd is held in the core. Energies are on a 1×2 k-mesh that is shifted off Γ. Levels are on a 1×2 one with Γ, which can miss a band's edge, and so are HSE06's energies, as differences from r²SCAN+rVV10's. One-shot HSE06 is HSE06's energy and levels on r²SCAN+rVV10's orbitals, without self-consistency. There is no vibrational energy, substrate or electrode. The cell has 24 cation sites, 4 in each layer, so the dopants aren't dilute. At each depth the learned potential PET-MAD, with an electrostatic term of ours, searched their sites and surroundings, from the undoped film's r²SCAN+rVV10 structure. The dopants stay in the named layers of cations, or for an anion beside them, and anything that only balances their charge may lie about a layer further. The middle is only 2 layers under a face's, so it isn't the bulk. It is both central layers, which dopants may share, so the sign of the vacuum's step there can depend on which the search took. r²SCAN+rVV10 relaxed the lowest few, with every atom free and steps from PET-MAD, and the other functionals' values are single points on the lowest that keeps the phase, or failing that the lowest. For the solution energy the undoped film takes up 2 cations of hexagonal Nd2O3 and gives off 2 cations of monoclinic HfO2. By our own mark, a doped film keeps its phase if the bonds of the half of its cations that lie furthest from the dopants are, as vectors, within 0.16 Å of the undoped film's on average.", "known_errors": ["r²SCAN+rVV10's segregation energies, against 4 estimated from annealed surfaces (Y in ZrO2 and Al2O3, Ca in MgO and Mg in Al2O3): 143% off on average (our mark is 50%), and 3 are too large in size; 4 of 4 have the right sign. This missed our marks. Their trends across dopants, and the solution energies, are unchecked.", "The crystals' ionisation energies in HSE06, one-shot or self-consistent, against 9 from photoemission on oxides and GaN: 7% off on average (our mark is 10%), and 3 are too large in size; the changes between them are 71% off (mark 50%), and 24 of 27 go the right way. This missed our marks.", "A search with twice the effort, from another seed, found a lower form, by over 0.05 eV a cell, in 3 of 35 of the dopants' depths that keep their phase. The largest gain was 1.05 eV a cell, or 70% of their mean solution energy.", "In PBEsol, Quantum ESPRESSO's energies for each area differ from VASP's by 1.1% on average, in 82 of our bare films.", "On average over the 348 of our bare HfO2 films that had both, one-shot HSE06 differs from self-consistent HSE06 by 0.3% in the energy for each area, +0.05 eV (+0.6%) in the ionisation energy and +0.13 eV (+2.5%) in the gap.", "Another code, our DFT code, with its own PAW files, puts the polar, antipolar and tetragonal crystals' r²SCAN+rVV10 energies over the monoclinic's within 2.1 meV per cation of VASP's, and within 3.5%.", "A dopant's own empty level may be further off. One-shot gaps are wider than self-consistent ones by 10% in TiO2, 32% in CeO2, and within 5% of them in our other compounds that had both.", "A doped film often has several nearly tied forms, and which is lowest can change the vacuum's step by 1 eV, or as much as its whole size."], "doubts": ["Some of these results are doubtful; see the notes after them."], "thickness_at_the_crystal's_density_nm": 1.55, "segregation_energy_eV_per_Nd": {"about": "The film's energy with the dopants there, over that with them in its middle.", "in the top layer": {"r²SCAN+rVV10": -1.602, "r²SCAN": -1.512, "PBEsol": -1.474, "LDA": -1.664, "one-shot HSE06": -1.405, "methods_agree_on_the_sign": "yes"}, "in the second layer": {"r²SCAN+rVV10": -1.159, "r²SCAN": -1.14, "PBEsol": -1.15, "LDA": -1.217, "one-shot HSE06": -1.136, "methods_agree_on_the_sign": "yes"}}, "about_the_edges": "Against the vacuum beside each face. The film's own edges are its last filled and first empty levels, wherever in the film they lie.", "the_undoped_film's_own_edges_eV": {"r²SCAN+rVV10": {"top": {"ionisation_energy": 7.4, "electron_affinity": 3.22}, "bottom": {"ionisation_energy": 7.4, "electron_affinity": 3.22}, "gap": 4.18}, "one-shot HSE06": {"top": {"ionisation_energy": 8.17, "electron_affinity": 2.78}, "bottom": {"ionisation_energy": 8.17, "electron_affinity": 2.78}, "gap": 5.39}}, "about_the_sites": "Coordinations are Hoppe's effective ones, with their weighted bond lengths, and charges are Bader's. A vacancy's place is the undoped film's O site that is left over when the others are paired with the doped film's anions. Those often move so that two or more sites share the vacancy, and another of them, a few Å away, could then as well have been given.", "with_the_dopants": {"in the top layer": {"search": "PET-MAD relaxed 822 starts, of which 0 left the phase, and r²SCAN+rVV10 relaxed 3. Of PET-MAD's starts, 10 came from the forms that like dopants or hosts take. The others ended +0.09 and +0.19 eV from this one.", "r²SCAN+rVV10_change_in_the_bonds_far_from_them_A": 0.03, "that_change_in_each_layer_from_the_top_A": [0.85, 0.21, 0.09, 0.04, 0.03, 0.02], "solution_energy_eV_per_Nd": {"r²SCAN+rVV10": -0.664, "r²SCAN": -0.597, "PBEsol": -0.605, "LDA": -0.772, "one-shot HSE06": -0.577, "methods_agree_on_the_sign": "yes"}, "change_from_the_undoped_film_in_the_top's_vacuum_over_the_bottom's_eV": {"r²SCAN": -1.57, "PBEsol": -1.5, "LDA": -1.51}, "the_film's_own_edges_eV": {"r²SCAN+rVV10": {"top": {"ionisation_energy": 5.83, "electron_affinity": 1.87}, "bottom": {"ionisation_energy": 7.39, "electron_affinity": 3.42}, "gap": 3.97}, "one-shot HSE06": {"top": {"ionisation_energy": 6.6, "electron_affinity": 1.68}, "bottom": {"ionisation_energy": 8.16, "electron_affinity": 3.24}, "gap": 4.92}}, "r²SCAN+rVV10_sites": [{"what": "Nd", "depth_under_the_top_layer_A": -0.22, "coordination": 4.7, "bond_A": 2.338, "bader_charge_e": 2.17}, {"what": "Nd", "depth_under_the_top_layer_A": -0.52, "distances_to_those_before_A": [4.57], "coordination": 4.6, "bond_A": 2.32, "bader_charge_e": 2.15}, {"what": "O vacancy", "depth_under_the_top_layer_A": -1.05, "distances_to_those_before_A": [2.28, 4.47]}]}, "in the second layer": {"search": "PET-MAD relaxed 830 starts, of which 3 left the phase, and r²SCAN+rVV10 relaxed 4. Of PET-MAD's starts, 34 came from the forms that like dopants or hosts take. The others ended +1.64, +1.70 and +1.70 eV from this one.", "r²SCAN+rVV10_change_in_the_bonds_far_from_them_A": 0.05, "that_change_in_each_layer_from_the_top_A": [0.92, 0.57, 0.16, 0.08, 0.04, 0.03], "solution_energy_eV_per_Nd": {"r²SCAN+rVV10": -0.221, "r²SCAN": -0.225, "PBEsol": -0.281, "LDA": -0.325, "one-shot HSE06": -0.308, "methods_agree_on_the_sign": "yes"}, "change_from_the_undoped_film_in_the_top's_vacuum_over_the_bottom's_eV": {"r²SCAN+rVV10": 0.05, "r²SCAN": 0.05, "PBEsol": 0.04, "LDA": 0.04}, "the_film's_own_edges_eV": {"r²SCAN+rVV10": {"top": {"ionisation_energy": 7.47, "electron_affinity": 3.29}, "bottom": {"ionisation_energy": 7.41, "electron_affinity": 3.24}, "gap": 4.17}, "one-shot HSE06": {"top": {"ionisation_energy": 8.24, "electron_affinity": 2.85}, "bottom": {"ionisation_energy": 8.18, "electron_affinity": 2.8}, "gap": 5.39}}, "r²SCAN+rVV10_sites": [{"what": "Nd", "depth_under_the_top_layer_A": 2.37, "coordination": 5.9, "bond_A": 2.356, "bader_charge_e": 2.16}, {"what": "Nd", "depth_under_the_top_layer_A": 2.45, "distances_to_those_before_A": [4.63], "coordination": 6.7, "bond_A": 2.403, "bader_charge_e": 2.22}, {"what": "O vacancy", "depth_under_the_top_layer_A": 1.12, "distances_to_those_before_A": [2.19, 4.08]}]}, "in the middle": {"search": "PET-MAD relaxed 977 starts, of which 323 left the phase, and r²SCAN+rVV10 relaxed 4. Of PET-MAD's starts, 30 came from the forms that like dopants or hosts take. The others ended -0.17 (out of the phase), -0.09 (out of the phase) and +0.00 (out of the phase) eV from this one.", "r²SCAN+rVV10_change_in_the_bonds_far_from_them_A": 0.1, "that_change_in_each_layer_from_the_top_A": [0.1, 0.18, 0.44, 0.36, 0.11, 0.06], "solution_energy_eV_per_Nd": {"r²SCAN+rVV10": 0.938, "r²SCAN": 0.915, "PBEsol": 0.869, "LDA": 0.892, "one-shot HSE06": 0.828, "methods_agree_on_the_sign": "yes"}, "change_from_the_undoped_film_in_the_top's_vacuum_over_the_bottom's_eV": {"PBEsol": -0.53, "LDA": -0.53}, "the_film's_own_edges_eV": {"r²SCAN+rVV10": {"top": {"ionisation_energy": 6.84, "electron_affinity": 3.19}, "bottom": {"ionisation_energy": 7.42, "electron_affinity": 3.78}, "gap": 3.64}, "one-shot HSE06": {"top": {"ionisation_energy": 7.61, "electron_affinity": 2.77}, "bottom": {"ionisation_energy": 8.2, "electron_affinity": 3.36}, "gap": 4.84}}, "r²SCAN+rVV10_sites": [{"what": "Nd", "depth_under_the_top_layer_A": 8.04, "coordination": 6.9, "bond_A": 2.373, "bader_charge_e": 2.17}, {"what": "Nd", "depth_under_the_top_layer_A": 5.38, "distances_to_those_before_A": [5.99], "coordination": 6.3, "bond_A": 2.361, "bader_charge_e": 2.17}, {"what": "O vacancy", "depth_under_the_top_layer_A": 5.9, "distances_to_those_before_A": [4.19, 1.89]}]}}, "r²SCAN+rVV10_structure_with_the_dopants_in_the_top_layer": {"cell_A": [[10.174, 0.0, 0.0], [0.0, 5.183, 0.0], [0.0, 0.0, 29.4]], "fractional_positions": {"O": "0.1701 0.6061 0.7615; 0.6283 0.2479 0.7526; 0.0318 0.1186 0.7369; 0.8849 0.6014 0.7090; 0.4120 0.6705 0.7047; 0.2247 0.2559 0.6769; 0.6792 0.7656 0.6701; 0.1732 0.7604 0.6700; 0.7269 0.2534 0.6680; 0.4848 0.2909 0.6513; 0.9998 0.3464 0.6427; 0.9422 0.8575 0.6160; 0.4524 0.8118 0.6117; 0.2714 0.2645 0.5893; 0.7709 0.2669 0.5852; 0.2200 0.7474 0.5823; 0.7217 0.7488 0.5805; 0.5384 0.1809 0.5591; 0.0487 0.1587 0.5565; 0.9875 0.6606 0.5258; 0.4925 0.6787 0.5227; 0.3127 0.2428 0.5009; 0.8129 0.2408 0.4993; 0.2632 0.7576 0.4927; 0.7647 0.7573 0.4917; 0.5836 0.3275 0.4698; 0.0869 0.3373 0.4696; 0.0323 0.8353 0.4355; 0.5347 0.8268 0.4338; 0.3530 0.2620 0.4127; 0.8530 0.2643 0.4122; 0.3060 0.7488 0.4023; 0.8070 0.7495 0.4016; 0.1249 0.1784 0.3823; 0.6242 0.1800 0.3819; 0.0760 0.6759 0.3444; 0.5769 0.6780 0.3436; 0.3868 0.2353 0.3257; 0.8868 0.2339 0.3255; 0.3500 0.7495 0.3091; 0.8501 0.7486 0.3086; 0.1539 0.3018 0.2951; 0.6541 0.3024 0.2946; 0.1204 0.8077 0.2510; 0.6200 0.8082 0.2505; 0.3942 0.2955 0.2386; 0.8950 0.2948 0.2385", "Nd": "0.2627 0.9561 0.7367; 0.8156 0.0267 0.7264", "Hf": "0.0704 0.4663 0.7103; 0.5792 0.4692 0.7020; 0.3262 0.5449 0.6394; 0.8333 0.5453 0.6350; 0.1183 0.0501 0.6231; 0.6168 0.0386 0.6198; 0.3737 0.9575 0.5488; 0.8774 0.9651 0.5479; 0.1597 0.4600 0.5342; 0.6593 0.4613 0.5323; 0.9187 0.5429 0.4594; 0.4175 0.5446 0.4594; 0.2014 0.0469 0.4455; 0.7017 0.0444 0.4444; 0.9622 0.9593 0.3700; 0.4617 0.9577 0.3698; 0.2420 0.4589 0.3567; 0.7421 0.4597 0.3562; 0.0053 0.5353 0.2781; 0.5054 0.5362 0.2780; 0.2746 0.0489 0.2697; 0.7746 0.0483 0.2694"}}, "notes_on_the_results": {"doubts": ["With the host's own atoms put back, the film with the dopants in the top layer relaxes in PET-MAD to 0.61 eV over the undoped film, so its values probably include a lasting rearrangement of the host.", "With the host's own atoms put back, the film with the dopants in the second layer relaxes in PET-MAD to 0.92 eV over the undoped film, so its values probably include a lasting rearrangement of the host.", "The film with the dopants in the middle is only metastable. Another, in which the bonds far from them change by 0.18 Å, lies 0.17 eV a cell lower in r²SCAN+rVV10. No barrier towards the lower film was calculated, so this one may only rest on a shoulder on the way there.", "With the dopants in the middle, a lower form only narrowly fails our mark for keeping the phase, so the values that count from there shouldn't be compared with like films'.", "The undoped film may have such a lower form too, whether or not its own record has found one, so this doesn't show that the dopants cause it."]}, "run_times": ["a crystal's r²SCAN+rVV10 relaxation in VASP, with steps from PET-MAD (12 atoms): 473 s on 16 vCPUs (AMD EPYC).", "a search of the faces with the learned potential PET-MAD, 4 runs (36 to 72 atoms): 132 to 349 s each on 16 vCPUs (AMD EPYC, Intel Xeon).", "a film's r²SCAN+rVV10 relaxation in VASP, with steps from PET-MAD, 16 runs (36 to 72 atoms): 483 to 2,385 s each on 16 vCPUs (AMD EPYC, Intel Xeon).", "a search of the dopants' sites with the learned potential PET-MAD, 12 runs (71 atoms): 270 to 752 s each on 32 vCPUs (AMD EPYC, Intel Xeon).", "a search of the dopants' sites with the learned potential PET-MAD, 14 runs (71 atoms): 40 to 141 s each on 8 vCPUs (AMD EPYC, Intel Xeon).", "a film's single points in VASP, in r²SCAN+rVV10, r²SCAN, PBEsol and the LDA, with Bader's charges by critic2, 4 runs (71 to 72 atoms): 1,451 to 1,788 s each on 16 vCPUs (AMD EPYC, Intel Xeon).", "a film's one-shot HSE06 single point in VASP, after one in r²SCAN+rVV10, 4 runs (71 to 72 atoms): 717 to 907 s each on 16 vCPUs (AMD EPYC, Intel Xeon).", "a crystal's single points in VASP, in r²SCAN+rVV10, r²SCAN, PBEsol and the LDA, with Bader's charges by critic2, 2 runs (5 to 24 atoms): 89 to 471 s each on 8 vCPUs (AMD EPYC).", "a crystal's one-shot HSE06 single point in VASP, after one in r²SCAN+rVV10 (24 atoms): 163 s on 16 vCPUs (AMD EPYC).", "a crystal's r²SCAN+rVV10 relaxation in VASP, with steps from PET-MAD (5 atoms): 235 s on 8 vCPUs (AMD EPYC).", "a crystal's one-shot HSE06 single point in VASP, after one in r²SCAN+rVV10, 2 runs (5 to 12 atoms): 54 to 135 s each on 8 vCPUs (AMD EPYC).", "a crystal's single points in VASP, in r²SCAN+rVV10, r²SCAN, PBEsol and the LDA, with Bader's charges by critic2 (12 atoms): 176 s on 16 vCPUs (AMD EPYC)."]}